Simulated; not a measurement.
{"formula": "Ba2InSbS5", "space_group": "Cmc2_1", "property": "piezoelectric response", "method": {"name": "r²SCAN+rVV10, from the Berry phases and stresses of strained cells, the Born charges and the vibrations at Γ, at 0 K, with the response to a field in r²SCAN", "program": "dft", "known_error": "In our tests of r²SCAN on three crystals like wurtzite, d₃₃ was 2 to 20% from the measured one, and a soft crystal's coefficients, or those whose electrons' and atoms' parts largely cancel, can be much further off."}, "notes": ["The values leave out spin–orbit coupling.", "The remaining notes are on the crystal's structure and ground state.", "The gap in r²SCAN+rVV10 is typically 20 to 30% too narrow, by our tests."], "values": {"largest_longitudinal_e_C_per_m2": null, "largest_longitudinal_d_pC_per_N": null, "largest_shear_d_pC_per_N": null, "size_of_hydrostatic_d_pC_per_N": null, "largest_longitudinal_g_mV_m_per_N": null, "largest_thickness_coupling_k2_percent": null, "largest_shear_thickness_coupling_k2_percent": null, "largest_clamped_film_e31f_C_per_m2": null, "largest_harvesting_figure_GPa": null, "e_C_per_m2": null, "d_pC_per_N": null}, "structure": {"cell": {"a": 4.148, "b": 18.252, "c": 12.728}, "sites": [["Ba", "4a", 0, 0.1127, 0], ["Ba", "4a", 0, 0.131, 0.3808], ["In", "4a", 0, 0.4413, 0.2404], ["Sb", "4a", 0, 0.2189, 0.6664], ["S", "4a", 0, 0.0419, 0.6339], ["S", "4a", 0, 0.2833, 0.0289], ["S", "4a", 0, 0.3131, 0.3197], ["S", "4a", 0, 0.3528, 0.6877], ["S", "4a", 0, 0.4959, 0.909]], "relaxed_in": "r²SCAN+rVV10", "starting_structure": "a calculated one from the Alexandria database"}, "ground_state": {"method": "r²SCAN+rVV10", "program": "dft", "energy_above_hull_meV_per_atom": 10, "magnetic_order": "none"}, "notes_on_the_results": {"notes": ["No reliable coefficients were found. A vibration at Γ is imaginary, at 72i cm⁻¹, so in r²SCAN+rVV10 the crystal would distort, unless zero-point motion or heat holds it. The response to a strain is given only at a minimum. That vibration's kinetic energy is 58% Sb and 39% S. Moving the atoms along the vibration at 72i cm⁻¹ would lower the space group to Cc."]}, "run_times": {"this_property": ["r²SCAN+rVV10 finite-difference Γ-point phonons with their ground state (18 atoms, 40 k-points): 2.3 min on 16 vCPUs (AMD EPYC).", "r²SCAN DFPT permittivity and Born charges with their ground state (18 atoms, 40 k-points, further k-points of its own for the field's response): 44 s on 16 vCPUs (AMD EPYC).", "Together these used 48 vCPU-minutes."]}}